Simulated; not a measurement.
{"formula": "Rb5AtCl4", "space_group": "C2/m", "property": "band gap", "method": {"name": "HSE06, without phonons or spin–orbit coupling, but for the values that name the coupling", "program": "dft", "known_error": "We have no test against measurement on compounds of At, and in our tests on ten ionic halides to which it gave 4 to 6 eV, HSE06 was 1.1 to 2.6 eV narrower than the measured band gap."}, "notes": ["The change that spin–orbit coupling makes to the gap is from HSE06 made self-consistent with it.", "The remaining notes are on the crystal's structure and ground state.", "Nearly all the compounds of At from which the hull is built are copies of like elements' compounds, so a missing competing phase is likelier than usual.", "Spin–orbit coupling, left out unless a result names it, is strong in At. In our r²SCAN tests it raised four astatides' formation energies by 0.2 eV per At atom, lowered KAtF₄'s by as much, and narrowed the astatides' gaps by up to 0.9 eV."], "structure": {"cell": {"a": 15.712, "b": 4.763, "c": 11.67, "beta": 119.31}, "sites": [["Rb", "2a", 0, 0, 0], ["Rb", "4i", 0.2064, 0, 0.8215], ["Rb", "4i", 0.3841, 0, 0.6135], ["At", "2c", 0, 0, 0.5], ["Cl", "4i", 0.2051, 0, 0.2886], ["Cl", "4i", 0.4066, 0, 0.1017]], "relaxed_in": "r²SCAN+rVV10", "starting_structure": "a guess, made by putting other elements into another crystal's structure, with its cell estimated from like compounds, by learned potentials and a fit to DFT's volumes"}, "values": {"band_gap_eV": 4.4, "gap_type": "direct", "valence_top_at": "Γ", "conduction_bottom_at": "Γ", "least_direct_gap_eV": 4.4, "band_gap_with_spin_orbit_eV": 3.77, "least_direct_gap_with_spin_orbit_eV": 3.77}, "ground_state": {"method": "r²SCAN+rVV10", "program": "dft", "energy_above_hull_meV_per_atom": 25, "band_gap_eV": 3.86, "band_gap_with_spin_orbit_eV": 3.28, "magnetic_order": "none"}, "run_times": {"this_property": ["HSE06 single point with band energies (10 atoms, 24 k-points, bands at 4 k-points): 40 s on 16 vCPUs (Intel Xeon).", "HSE06 single point (10 atoms, 16 k-points): 19 s on 16 vCPUs (Intel Xeon).", "HSE06+SOC single point (10 atoms, 16 k-points): 2.0 min on 16 vCPUs (AMD EPYC).", "Together these used 48 vCPU-minutes."]}}